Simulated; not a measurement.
{"subject": "A step of wet etching: the Ge–H bond of Ge(SiH₃)(OH)₂–H, attacked in water by H₂O₂, as an oxidant, with 3 further water molecules", "context": "The cluster is a free molecule that stands for one site of SiGe, with no lattice to hold it. The etchant is met in peroxide baths. Clusters and etchants are crossed systematically, so this needn't be a workable etch, and one step's rate isn't a film's etch rate.", "cluster_smiles": "[OH][Ge:1]([OH])([SiH3])[H:2]", "etchant_smiles": "[OH:3][OH:4]", "numbered_atoms": "1 is the centre, 2 leaves it, and 3 or an atom like it attacks, and parts from 4. Protons on N, O, S and halogens are free to move, so the names are of the starting forms.", "total_charge": 0, "method": {"search": "A learned potential (OrbMol-v2), with a correction for the solvent that we fitted to DFT, searched at random for the complexes, intermediates and saddles, with protons passing directly or by way of the other molecules. It kept only paths on which the named etchant breaks the named bond, though a water may bind the centre too, and which leave the cluster's other bonds whole. So an attack by another of the molecules, on another bond or on a capping group may be faster. Most of that search ran on a quicker network that we taught to copy the potential, which then refined the lowest. A further search sought only a 1,2-shift, in which the oxidant's O binds one end of the bond, and the other end moves on to it as the oxidant splits. All structures are closed shells, so no path by way of radicals, or of the solid's own electrons and holes, was searched.", "structures_and_vibrations": "B3LYP-D4 in PySCF, in a C-PCM continuum of water with SMD's radii (but at least 2 Å for metals), then converged the lowest candidates, followed each saddle downhill to both its ends by relaxations in short steps, and gave the vibrations, by differences of its forces. Its basis is def2-SVP on H to F, and def2-TZVP on heavier atoms without the main groups' f functions, with diffuse functions on N, chalcogens and halogens. Every structure, vibration and energy here is from DFT or beyond. ", "energies": "Final energies are single points by PySCF, in the def2-TZVPD basis with density fitting, in SMD's continuum of water at 25 °C, with SMD18's radii for Br and I and at least 2 Å for each metal. Elements past Kr have def2's scalar-relativistic core potentials, and there is no other relativity, no spin–orbit coupling and no counterpoise correction. The second continuum is C-PCM, with 1.2 times the van der Waals radii (1.32 Å for H, and at least 2.4 Å for metals) and no surface tensions. The values in a vacuum are on the same structures. There most ions with two or more negative charges don't bind their last electrons, which only the basis holds in. CCSD(T) is a composite estimate of its basis limit in a vacuum, with ωB97M-V's solvation energy added: Hartree–Fock in quadruple zeta, MP2's correlation extrapolated from triple and quadruple zeta (both by PySCF), and Psi4's DLPNO-CCSD(T) less its local MP2 in triple zeta, with its normal cut-offs, but for a tight one on pairs and looser ones on triples. The bases are jun-cc-pV(n+d)Z for H, B to F and Al to Cl, cc-pwCVnZ for the d block, and aug-cc-pwCVnZ less its highest diffuse shell for the heavier p block, with core potentials from Cu on. The d block's outer cores and the heavier p block's d shells are correlated, and other cores are frozen. On 14 small reactions of ours, the local approximation was 0.014 eV (0.6% of their mean size) from canonical CCSD(T) on average, and at most 0.04 eV (3%), and bound every complex a little too weakly.", "charges_and_bond_orders": "Charges, Wiberg's bond orders (both in intrinsic atomic orbitals) and frontier levels are ωB97M-V's in SMD. Atoms are numbered by their lines in that point's own structure, and angles are in degrees.", "free_energies": "A free energy adds to each method's energy the zero-point and thermal terms of a rigid rotor and harmonic oscillator, with Grimme's free-rotor entropy for soft modes, at 1 mol/L. Each state is the lowest arrangement that was found for it, with no symmetry number or entropy of conformers, so values are for one bond. Changes of conformer and of hydrogen bonds, the moves of protons away from an intermediate's centre or within the reactants' and products' complexes, and a metal's uptake of water are all taken to be fast.", "barriers_and_rates": "The barrier is the largest rise in free energy along the path, from the separate reactants, their complex, or any intermediate that is reached before that rise's top. B3LYP-D4, with estimated thermal terms, judges which minima off the path are so reached. But where such a minimum seemed deep enough to raise the barrier, and its way in lay within about 30 kJ/mol of that top, ωB97M-V at 25 °C settles it for all methods. Every method's barrier is along the path that is lowest by ωB97M-V, which needn't be its own lowest. Rates are Eyring's, with no tunnelling or recrossing. The continuum is that of pure water at 25 °C at every temperature, which is a rough stand-in for a hot or concentrated bath, and its own entropy is counted in the energy. Bringing molecules together costs a gas's entropy here, so a barrier from the separate reactants probably grows too fast with temperature, by roughly 15 kJ/mol in 100 K, and these rates give no reliable activation energy."}, "known_errors": "These calculations missed their check against measurements, in every method. On 31 measured rates of molecules in water, ωB97M-V's barriers are 13 kJ/mol (17%) off on average, which is over a hundredfold in rate. It orders 49 of 53 clearly different pairs of molecules' rates rightly, but its differences are about as far off as the measured ones are large. Against 19 etch rates of Si, Ge and their compounds, each taken as one site's barrier, it's 27 kJ/mol (30%) off, and orders only 16 of 21 clear pairs rightly, so it doesn't predict selectivities. Its 22 activation energies are 30 kJ/mol (51%) too low on average. No molecule tested an oxidation, fluoride's attack on Si, or any bond of Si or Ge but Si–O, and nothing tested HfO₂, ZrO₂, a low-k film or any III–V compound but AlN. For bonds of Ge, ωB97M-V rightly makes SiGe slower than Si in TMAH, but with a barrier 40 kJ/mol (46%) too high. That of Ge in H₂O₂ is 57 (83%) too high, which wrongly makes it slower than Si there, though it really etches far faster. In our oxidations by peroxides, ωB97M-V is on average 14 kJ/mol (about 12% of the barrier) above CCSD(T) at 100 highest saddles whose O–O is over 1.7 Å, by up to 49, but on average level with it at 292 shorter ones. So a barrier with a long O–O is probably too high, and its choice between two mechanisms with unlike O–O lengths is unreliable. The products' complex is the lowest oxidised form that was found, which may lie further steps beyond the last saddle. In our own tests, three new searches in place of the one, with an earlier and less thorough way of following them up, moved 102 barriers by 4 kJ/mol (6%) on average, 13 of them by over 10, and by at most 26. Converging and vibrating the structures again in a triple-zeta basis on every atom moved 21 smaller cases' barriers by 1.2 kJ/mol (1.4%) on average, and by at most 4. The forces leave out the grid's response. Adding it, on a finer grid, moved 34 structures' free energies by 0.3 kJ/mol on average (0.4% of a typical barrier), and by at most 3.", "separate_reactants": {"about": "The zero of every level is the cluster alone at 1 mol/L, and the etchant together with its waters at 1 mol/L, each in the continuum.", "cluster": {"centre": "Ge2", "centre's_charge": 1.02, "centre's_neighbours": [{"atoms": "Ge2–H6", "group": "H, which leaves", "length_ang": 1.54, "bond_order": 0.91, "charge": -0.11}, {"atoms": "Ge2–O1", "group": "OH", "length_ang": 1.821, "bond_order": 0.75, "charge": -0.89, "hydrogen_bonds_accepted": 0, "angle_from_the_leaving_atom": 108}, {"atoms": "Ge2–O3", "group": "OH", "length_ang": 1.821, "bond_order": 0.75, "charge": -0.89, "hydrogen_bonds_accepted": 0, "angle_from_the_leaving_atom": 108}, {"atoms": "Ge2–Si4", "group": "SiH₃", "length_ang": 2.389, "bond_order": 0.96, "charge": 0.44, "angle_from_the_leaving_atom": 122}], "highest_filled_eV": -10.414, "lowest_empty_eV": 0.973}, "etchant_with_its_waters": {"molecules": "H₂O₂ + 3 H₂O", "highest_filled_eV": -10.452}}, "mechanism": "oxidation in several steps", "lowest_path_found": [{"point": "the reactants' complex", "molecules": "GeSiH₆O₂ + H₂O₂ + 3 H₂O", "free_energy_at_25_C_kJ_per_mol": {"ωB97M-V": 19.7, "PBE0-D3(BJ)": 14.0, "r²SCAN-D4": 10.8, "LC-ωPBE-D3(BJ)": 22.1, "ωB97M-V in C-PCM": 15.6}, "energy_without_thermal_terms_by_ωB97M-V_kJ_per_mol": -43.8, "centre": "Ge2", "centre's_charge": 0.99, "centre's_neighbours": [{"atoms": "Ge2–H5", "group": "H, which leaves", "length_ang": 1.536, "bond_order": 0.92, "charge": -0.09}, {"atoms": "Ge2–O1", "group": "OH", "length_ang": 1.821, "bond_order": 0.75, "charge": -0.86, "hydrogen_bonds_accepted": 1, "angle_from_the_leaving_atom": 110}, {"atoms": "Ge2–O3", "group": "OH", "length_ang": 1.828, "bond_order": 0.72, "charge": -0.85, "hydrogen_bonds_accepted": 1, "angle_from_the_leaving_atom": 104}, {"atoms": "Ge2–Si4", "group": "SiH₃", "length_ang": 2.393, "bond_order": 0.95, "charge": 0.43, "angle_from_the_leaving_atom": 122}]}, {"point": "saddle 1", "what": "Between the two ends of its descents, Ge2–O7 forms, H17 moves from O7 to O8 and H19 moves from O8 to O10.", "unstable_mode_per_cm": "736i", "that_mode_mostly_changes": ["O8–H19", "O10–H19"], "free_energy_at_25_C_kJ_per_mol": {"ωB97M-V": 84.6, "PBE0-D3(BJ)": 75.2, "r²SCAN-D4": 58.8, "LC-ωPBE-D3(BJ)": 85.9, "ωB97M-V in C-PCM": 84.2}, "energy_without_thermal_terms_by_ωB97M-V_kJ_per_mol": 27.2, "note": "By ωB97M-V, with the thermal terms, it lies under a neighbouring minimum, and so is no barrier from that side.", "centre": "Ge2", "centre's_charge": 0.97, "centre's_neighbours": [{"atoms": "Ge2–H5", "group": "H, which leaves", "length_ang": 1.538, "bond_order": 0.9, "charge": -0.12}, {"atoms": "Ge2–O1", "group": "OH", "length_ang": 1.919, "bond_order": 0.58, "charge": -0.89, "hydrogen_bonds_accepted": 1, "angle_from_the_leaving_atom": 90}, {"atoms": "Ge2–O3", "group": "OH", "length_ang": 1.875, "bond_order": 0.63, "charge": -0.82, "hydrogen_bonds_accepted": 2, "angle_from_the_leaving_atom": 119}, {"atoms": "Ge2–Si4", "group": "SiH₃", "length_ang": 2.391, "bond_order": 0.94, "charge": 0.42, "angle_from_the_leaving_atom": 125}, {"atoms": "Ge2–O7", "group": "O(O)", "length_ang": 2.133, "bond_order": 0.36, "charge": -0.52, "hydrogen_bonds_accepted": 1, "angle_from_the_leaving_atom": 80}], "other_changing_bonds": [{"atoms": "O7–H17", "length_ang": 1.462, "bond_order": 0.23}, {"atoms": "O8–H17", "length_ang": 1.058, "bond_order": 0.61}, {"atoms": "O8–H19", "length_ang": 1.218, "bond_order": 0.42}, {"atoms": "O10–H19", "length_ang": 1.207, "bond_order": 0.43}]}, {"point": "intermediate 1", "what": "an adduct", "molecules": "GeSiH₇O₄⁻ + H₃O⁺ + 2 H₂O", "free_energy_at_25_C_kJ_per_mol": {"ωB97M-V": 87.2, "PBE0-D3(BJ)": 80.4, "r²SCAN-D4": 65.0, "LC-ωPBE-D3(BJ)": 91.3, "ωB97M-V in C-PCM": 87.1}, "energy_without_thermal_terms_by_ωB97M-V_kJ_per_mol": 21.2, "centre": "Ge2", "centre's_charge": 0.98, "centre's_neighbours": [{"atoms": "Ge2–H5", "group": "H, which leaves", "length_ang": 1.542, "bond_order": 0.89, "charge": -0.12}, {"atoms": "Ge2–O1", "group": "OH", "length_ang": 1.925, "bond_order": 0.56, "charge": -0.89, "hydrogen_bonds_accepted": 1, "angle_from_the_leaving_atom": 90}, {"atoms": "Ge2–O3", "group": "OH", "length_ang": 1.878, "bond_order": 0.63, "charge": -0.82, "hydrogen_bonds_accepted": 1, "angle_from_the_leaving_atom": 122}, {"atoms": "Ge2–Si4", "group": "SiH₃", "length_ang": 2.391, "bond_order": 0.94, "charge": 0.41, "angle_from_the_leaving_atom": 125}, {"atoms": "Ge2–O7", "group": "O(O)", "length_ang": 2.097, "bond_order": 0.39, "charge": -0.55, "hydrogen_bonds_accepted": 1, "angle_from_the_leaving_atom": 80}]}, {"point": "saddle 2", "what": "Between the two ends of its descents, H5–O6 forms, Ge2–H5 breaks and O6–O7 breaks.", "unstable_mode_per_cm": "699i", "that_mode_mostly_changes": ["H5–O6"], "free_energy_at_25_C_kJ_per_mol": {"ωB97M-V": 148.6, "PBE0-D3(BJ)": 133.5, "r²SCAN-D4": 102.8, "LC-ωPBE-D3(BJ)": 170.2, "ωB97M-V in C-PCM": 147.3}, "energy_without_thermal_terms_by_ωB97M-V_kJ_per_mol": 90.6, "centre": "Ge2", "centre's_charge": 1.07, "centre's_neighbours": [{"atoms": "Ge2–H5", "group": "H, which leaves", "length_ang": 1.614, "bond_order": 0.66, "charge": -0.06}, {"atoms": "Ge2–O1", "group": "OH", "length_ang": 1.868, "bond_order": 0.65, "charge": -0.92, "hydrogen_bonds_accepted": 0, "angle_from_the_leaving_atom": 97}, {"atoms": "Ge2–O3", "group": "OH", "length_ang": 1.858, "bond_order": 0.64, "charge": -0.82, "hydrogen_bonds_accepted": 2, "angle_from_the_leaving_atom": 120}, {"atoms": "Ge2–Si4", "group": "SiH₃", "length_ang": 2.394, "bond_order": 0.93, "charge": 0.4, "angle_from_the_leaving_atom": 121}, {"atoms": "Ge2–O6", "group": "O(O)", "length_ang": 2.013, "bond_order": 0.46, "charge": -0.54, "hydrogen_bonds_accepted": 0, "angle_from_the_leaving_atom": 54}], "other_changing_bonds": [{"atoms": "H5–O6", "length_ang": 1.693, "bond_order": 0.2}, {"atoms": "O6–O7", "length_ang": 1.689, "bond_order": 0.68}]}, {"point": "the products' complex", "molecules": "GeSiH₆O₃ + 4 H₂O", "free_energy_at_25_C_kJ_per_mol": {"ωB97M-V": -364.3, "PBE0-D3(BJ)": -364.9, "r²SCAN-D4": -369.1, "LC-ωPBE-D3(BJ)": -362.6, "ωB97M-V in C-PCM": -368.7}, "energy_without_thermal_terms_by_ωB97M-V_kJ_per_mol": -430.9, "centre": "Ge2", "centre's_charge": 1.31, "centre's_neighbours": [{"atoms": "Ge2–H5", "group": "H(O), which leaves", "length_ang": 2.376, "bond_order": 0, "charge": 0.41}, {"atoms": "Ge2–O1", "group": "OH", "length_ang": 1.793, "bond_order": 0.79, "charge": -0.9, "hydrogen_bonds_accepted": 0}, {"atoms": "Ge2–O3", "group": "OH", "length_ang": 1.787, "bond_order": 0.81, "charge": -0.9, "hydrogen_bonds_accepted": 0}, {"atoms": "Ge2–Si4", "group": "SiH₃", "length_ang": 2.39, "bond_order": 0.93, "charge": 0.44}, {"atoms": "Ge2–O6", "group": "OH", "length_ang": 1.828, "bond_order": 0.69, "charge": -0.85, "hydrogen_bonds_accepted": 1}]}], "barrier": {"at_25_C_kJ_per_mol": {"ωB97M-V": 148.6, "PBE0-D3(BJ)": 133.5, "r²SCAN-D4": 102.8, "LC-ωPBE-D3(BJ)": 170.2, "ωB97M-V in C-PCM": 147.3}, "range_over_the_methods_kJ_per_mol": 67.4, "that_range_as_percent_of_ωB97M-V's_barrier": 45, "by_ωB97M-V_it_runs": "from the separate reactants to saddle 2", "its_parts_by_ωB97M-V_kJ_per_mol": {"energy_in_a_vacuum": 28.6, "the_continuum": 61.9, "zero_point_energy": 2.4, "thermal_enthalpy": -2.7, "minus_T_times_entropy": 58.3}, "the_same_rise_by_the_structures'_B3LYP-D4_kJ_per_mol": 130.5}, "rates": [{"celsius": 25, "barrier_by_ωB97M-V_kJ_per_mol": 148.6, "log10_of_the_rate_per_second_with_1_mol_per_L_of_etchant": {"ωB97M-V": -13.2, "PBE0-D3(BJ)": -10.6, "r²SCAN-D4": -5.2, "LC-ωPBE-D3(BJ)": -17.0, "ωB97M-V in C-PCM": -13.0}, "log10_of_the_dilute_rate_constant_from_the_separate_reactants_by_ωB97M-V_L_per_mol_s": -13.2}, {"celsius": 80, "barrier_by_ωB97M-V_kJ_per_mol": 159.7, "log10_of_the_rate_per_second_with_1_mol_per_L_of_etchant": {"ωB97M-V": -10.7, "PBE0-D3(BJ)": -8.5, "r²SCAN-D4": -4.0, "LC-ωPBE-D3(BJ)": -13.9, "ωB97M-V in C-PCM": -10.5}}], "another_path": {"mechanism": "oxidation in one step", "points": ["the reactants' complex", {"point": "saddle 3", "what": "Between the two ends of its descents, Ge2–O6 forms, H5–O6 forms, Ge2–H5 breaks, O6–O7 breaks, H16 moves from O6 to O9, H18 moves from O8 to O7, H20 moves from O9 to O10 and H22 moves from O10 to O8.", "unstable_mode_per_cm": "928i", "that_mode_mostly_changes": ["H5–O6", "Ge2–H5"], "free_energy_at_25_C_kJ_per_mol": {"ωB97M-V": 162.2, "PBE0-D3(BJ)": 124.4, "r²SCAN-D4": 79.3, "LC-ωPBE-D3(BJ)": 188.4, "ωB97M-V in C-PCM": 159.2}, "energy_without_thermal_terms_by_ωB97M-V_kJ_per_mol": 112.6, "centre": "Ge2", "centre's_charge": 1.03, "centre's_neighbours": [{"atoms": "Ge2–H5", "group": "H, which leaves", "length_ang": 1.681, "bond_order": 0.56, "charge": 0.02}, {"atoms": "Ge2–O1", "group": "OH", "length_ang": 1.799, "bond_order": 0.79, "charge": -0.89, "hydrogen_bonds_accepted": 0, "angle_from_the_leaving_atom": 105}, {"atoms": "Ge2–O3", "group": "OH", "length_ang": 1.806, "bond_order": 0.78, "charge": -0.89, "hydrogen_bonds_accepted": 0, "angle_from_the_leaving_atom": 104}, {"atoms": "Ge2–Si4", "group": "SiH₃", "length_ang": 2.403, "bond_order": 0.93, "charge": 0.47, "angle_from_the_leaving_atom": 117}, {"atoms": "Ge2–O6", "group": "OH(O)", "length_ang": 2.907, "bond_order": 0.11, "charge": -0.46, "hydrogen_bonds_accepted": 0, "angle_from_the_leaving_atom": 13}], "other_changing_bonds": [{"atoms": "H5–O6", "length_ang": 1.331, "bond_order": 0.32}, {"atoms": "O6–O7", "length_ang": 1.789, "bond_order": 0.62}]}, "the products' complex"], "barrier_at_25_C_kJ_per_mol": {"ωB97M-V": 162.2, "PBE0-D3(BJ)": 124.4, "r²SCAN-D4": 79.3, "LC-ωPBE-D3(BJ)": 188.4, "ωB97M-V in C-PCM": 159.2}}, "net_reaction": {"about": "That bond's reaction with the neutral reagent, between separate molecules in the continuum with no explicit water, each at 1 mol/L but for water, which is pure. The path's own products may differ from these, as by taking up water. Against eight measured equilibria, ωB97M-V's net reactions are 28 kJ/mol (109%) too favourable for the four in which HF replaces a borate's OH, and 6 (47%) off on average for the rest.", "smiles": "OO + [OH][GeH]([OH])[SiH3] >> O + [OH][Ge]([OH])([OH])[SiH3]", "free_energy_at_25_C_kJ_per_mol": {"ωB97M-V": -381.6, "PBE0-D3(BJ)": -377.8, "r²SCAN-D4": -381.9, "LC-ωPBE-D3(BJ)": -382.1, "CCSD(T)": -393.2, "ωB97M-V in C-PCM": -377.0}, "energy_without_thermal_terms_by_ωB97M-V_kJ_per_mol": -399.1}, "starts_in_the_search": 12450, "series": ["Ge–H, with OH or SiH₃ on the centre, in which what changes is the number of SiH₃ groups on the centre", "Ge(SiH₃)–H, with H or OH on the centre, in which what changes is the number of OH groups on the centre", "Ge(SiH₃)(OH)₂–H with each etchant"], "structures_ang": {"the separate cluster": ["O 0.679 1.794 0.522", "Ge 0.283 0.341 -0.503", "O 1.785 -0.688 -0.559", "Si -1.330 -0.910 0.736", "H 1.128 2.487 0.011", "H -0.002 0.835 -1.933", "H 2.411 -0.379 -1.233", "H -2.564 -0.099 0.873", "H -1.626 -2.170 0.012", "H -0.765 -1.211 2.075"], "the reactants' complex": ["O -0.639 -1.155 -0.963", "Ge 1.154 -0.862 -1.090", "O 1.437 0.575 0.004", "Si 1.552 -0.276 -3.376", "H 1.918 -2.003 -0.403", "O -1.868 1.257 -1.065", "O -0.904 2.122 -0.429", "O 0.453 0.019 2.476", "O -1.186 -1.996 1.580", "O -1.509 1.915 2.171", "H -0.874 -1.529 -0.073", "H -0.569 -1.367 2.025", "H 1.239 -1.439 -4.243", "H 0.671 0.868 -3.714", "H 2.975 0.109 -3.535", "H -1.434 0.358 -1.026", "H -1.183 2.092 0.533", "H 0.946 0.217 1.637", "H 1.111 -0.002 3.187", "H -0.838 -2.878 1.780", "H 0.756 1.257 -0.199", "H -2.369 1.491 2.314", "H -0.840 1.228 2.410"], "saddle 1": ["O 0.086 1.588 -1.549", "Ge -0.646 0.713 -0.007", "O -0.494 -0.992 -0.771", "Si -2.901 1.503 0.070", "H 0.512 1.248 0.854", "O -1.693 -1.666 1.537", "O -0.894 -0.470 1.750", "O 1.433 -1.351 2.125", "O 2.684 0.800 -1.338", "O 2.014 -1.534 -0.215", "H -0.398 1.403 -2.369", "H -0.692 -0.968 -1.721", "H -3.010 2.534 1.135", "H -3.825 0.384 0.381", "H -3.287 2.109 -1.230", "H -1.455 -1.879 0.608", "H 0.450 -0.970 2.036", "H 1.953 -0.680 2.596", "H 1.818 -1.421 0.971", "H 3.111 0.700 -2.202", "H 1.761 1.122 -1.531", "H 2.406 -0.686 -0.582", "H 1.066 -1.487 -0.549"], "intermediate 1": ["O -2.101 -0.307 -0.786", "Ge -0.307 0.390 -0.851", "O -0.467 0.921 0.943", "Si -0.500 2.240 -2.354", "H 0.211 -1.010 -1.239", "O 2.031 1.887 0.198", "O 1.751 0.672 -0.564", "O -0.111 -1.227 2.209", "O -1.953 -2.400 0.861", "O 2.237 -1.353 1.150", "H -2.749 0.347 -0.480", "H 0.308 1.487 1.132", "H 0.224 3.414 -1.807", "H -1.925 2.603 -2.568", "H 0.103 1.868 -3.660", "H 2.718 1.593 0.822", "H 2.111 -0.625 0.473", "H -0.791 -1.821 1.716", "H -0.299 -0.281 1.798", "H -1.688 -3.170 0.333", "H -2.081 -1.652 0.203", "H 2.458 -2.147 0.639", "H 0.821 -1.429 1.834"], "saddle 2": ["O -3.021 -1.301 0.410", "Ge -1.646 -0.058 0.181", "O -0.340 -1.071 1.029", "Si -1.482 -0.097 -2.207", "H -2.351 1.173 0.949", "O -0.729 1.629 0.783", "O 0.899 2.078 0.747", "O 2.049 1.096 -1.348", "O 1.783 -1.511 -0.682", "O 1.538 0.228 2.470", "H -3.400 -1.258 1.302", "H -0.696 -1.947 1.250", "H -0.599 0.986 -2.700", "H -0.955 -1.413 -2.647", "H -2.847 0.095 -2.759", "H 1.275 1.710 -0.130", "H 1.234 1.446 1.467", "H 1.992 0.115 -1.187", "H 1.611 1.249 -2.199", "H 2.549 -1.811 -0.171", "H 1.053 -1.413 -0.024", "H 1.254 0.426 3.376", "H 0.828 -0.350 2.089"], "the products' complex": ["O 1.912 0.122 -0.395", "Ge 0.725 1.461 -0.513", "O -0.406 1.187 -1.869", "Si 1.838 3.569 -0.689", "H 0.095 1.446 1.778", "O -0.380 1.338 0.938", "O -2.188 -0.676 1.060", "O -0.596 -2.773 1.818", "O -1.564 -1.277 -1.599", "O 0.758 -2.371 -0.501", "H 1.502 -0.779 -0.424", "H -0.850 0.298 -1.817", "H 2.658 3.754 0.531", "H 0.800 4.621 -0.787", "H 2.691 3.552 -1.899", "H -1.582 0.109 1.065", "H -3.008 -0.390 1.490", "H -0.111 -2.540 2.624", "H -1.223 -2.024 1.667", "H -0.749 -1.777 -1.368", "H -1.979 -1.118 -0.724", "H 1.298 -3.131 -0.764", "H 0.359 -2.603 0.378"], "saddle 3": ["O 2.013 0.135 -0.589", "Ge 1.006 1.563 -0.161", "O 0.030 2.044 -1.603", "Si 2.397 3.377 0.579", "H -0.128 0.978 0.932", "O -1.077 0.097 1.238", "O -2.302 -1.091 1.776", "O -0.584 -3.061 1.072", "O -1.660 -0.193 -1.414", "O 0.355 -1.989 -1.225", "H 1.462 -0.650 -0.836", "H -0.667 1.368 -1.759", "H 3.132 2.912 1.777", "H 1.508 4.516 0.903", "H 3.327 3.715 -0.524", "H -1.404 -0.004 0.300", "H -2.236 -0.867 2.720", "H -1.250 -2.387 1.378", "H -1.081 -3.888 0.978", "H -1.020 -0.936 -1.539", "H -2.515 -0.501 -1.749", "H 0.047 -2.468 -0.408", "H 0.646 -2.672 -1.847"]}, "run_times": ["search by a learned potential (OrbMol-v2) plus a model of solvation, 4 runs (11 to 23 atoms): 84 to 1,041 s each on 16 vCPUs (AMD EPYC).", "convergence of saddles, with the descents to their ends, by B3LYP-D4 in C-PCM water, in PySCF, 4 runs (23 atoms): 349 to 680 s each on 8 vCPUs (AMD EPYC).", "relaxation of the lowest candidates by B3LYP-D4 in C-PCM water, in PySCF, 5 runs (23 atoms): 41 to 335 s each on 8 vCPUs (AMD EPYC, Intel Xeon).", "search by a learned potential (OrbMol-v2) plus a model of solvation (23 atoms): 223 s on 32 vCPUs (AMD EPYC).", "vibrations by B3LYP-D4 in C-PCM water, in PySCF, 6 runs (23 atoms): 483 to 818 s each on 16 vCPUs (AMD EPYC, Intel Xeon).", "def2-TZVPD single points in PySCF, in four functionals in SMD water, and in ωB97M-V also in C-PCM and a vacuum, 12 runs (3 to 23 atoms): 18 to 1,122 s each on 4 vCPUs (AMD EPYC, Intel Xeon).", "search by a learned potential (OrbMol-v2) plus a model of solvation, 3 runs (3 to 10 atoms): 10 to 291 s each on 4 vCPUs (AMD EPYC).", "relaxation of the lowest candidates by B3LYP-D4 in C-PCM water, in PySCF, 5 runs (3 to 13 atoms): 17 to 130 s each on 4 vCPUs (AMD EPYC).", "vibrations by B3LYP-D4 in C-PCM water, in PySCF, 5 runs (3 to 13 atoms): 7 to 236 s each on 4 vCPUs (AMD EPYC, Intel Xeon)."]}